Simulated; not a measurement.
{"formula": "Ba5In2Bi6", "space_group": "Pbam", "property": "Bader charges", "method": {"name": "r²SCAN+rVV10, with Bader's analysis of the density", "program": "our DFT code", "known_error": "In our tests on over 100 crystals, our DFT code's and VASP's mean charges of an element differed by 0.01 e in the median, and by about 0.3 e at most, in perchlorates, where our DFT code's match a calculation with all the electrons."}, "notes": ["Sites are numbered by element in the order of the structure's list, and are given only where an element's atoms differ by 0.05 e or more.", "A Bader charge is not an oxidation state: in a salt it's usually smaller, and in an alloy it also counts how the atoms share the space.", "Our own script averages the atoms' charges, and gives any maximum of the density on a bond between two like atoms of a non-metal or metalloid to those atoms.", "Electrons between the atoms, as in an electride, count as an atom's unless the density has a maximum there.", "The values leave out spin–orbit coupling."], "caution": "The crystal's structure or ground state is in some doubt; see the notes after the results.", "values": {"mean_charges_e": {"Ba": 1.27, "In": 0.19, "Bi": -1.13}, "charges_of_unlike_sites_e": {"Bi1": -0.97, "Bi2": -1.0, "Bi3": -1.4}, "mean_basin_volumes_Å3": {"Ba": 30.4, "In": 30.2, "Bi": 51.0}}, "structure": {"cell": {"a": 13.564, "b": 15.592, "c": 4.903}, "sites": [["Ba", "2a", 0, 0, 0], ["Ba", "4g", 0.0876, 0.2496, 0], ["Ba", "4g", 0.1694, 0.5211, 0], ["In", "4h", 0.1728, 0.7116, 0.5], ["Bi", "4g", 0.1647, 0.8206, 0], ["Bi", "4h", 0.0181, 0.4039, 0.5], ["Bi", "4h", 0.1561, 0.0939, 0.5]], "relaxed_in": "r²SCAN+rVV10", "starting_structure": "a calculated one from the Alexandria database"}, "ground_state": {"method": "r²SCAN+rVV10", "program": "our DFT code", "energy_above_hull_meV_per_atom": 0, "magnetic_order": "none"}, "notes_on_the_results": {"notes": ["The remaining notes are on the crystal's structure and ground state.", "The ground state's bands, in r²SCAN+rVV10, touch or overlap only slightly, and that functional can close a real gap.", "Spin–orbit coupling takes the ground state's density of states at the Fermi level from 0.04 to 0.07 per eV per atom."]}, "run_times": {"this_property": ["Our DFT code, r²SCAN+rVV10 single point with Bader charges (26 atoms, 80 k-points): 53 s on 16 vCPUs (AMD EPYC)."]}}